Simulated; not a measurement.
{"formula": "HfZr", "space_group": "Pmma", "property": "optical response and colour of a metal", "method": {"name": "r²SCAN", "program": "dft", "known_error": "In our tests on 21 metals, its reflectance near 633 nm missed the measured one by 4 percentage points in the median, but by 19 to 28 in copper, TiN and AuAl₂, and in an earlier test by 38 in VN."}, "notes": ["The spectrum is that of independent particles, without local fields or spin–orbit coupling. The free electrons' damping isn't calculated, but taken as 0.1 eV. The transitions between bands are smeared by 0.1 eV, and their lifetimes, which would smooth peaks and dips, are left out.", "A reflectance is a flat surface's at normal incidence, and the colour is that of its mirror reflection in daylight. They and ε are means over polarisations. The film is free-standing and has that mean ε, and the sunlight is AM1.5G. The sphere is far smaller than the wavelength, and a value for a range is a mean over photon energy. The dip is the lowest clear local minimum from 390 to 750 nm, and its place is only rough.", "The lowest plasmon is taken as the first energy at which ε₁ rises through zero with an ε₂ under 2, or under 5 if that zero is sharp. The strongest peak of energy loss can lie far higher. Over 8 eV ε₁ often grazes zero, so the plasmon can be many eV wide, and another zero could have counted. Its energy hasn't been tested against measurement."], "structure": {"cell": {"a": 5.095, "b": 3.224, "c": 5.58}, "sites": [["Hf", "2e", 0.25, 0, 0.1656], ["Zr", "2f", 0.25, 0.5, 0.6684]], "relaxed_in": "r²SCAN", "starting_structure": "a calculated one from the Alexandria database"}, "values": {"unscreened_plasma_energy_of_free_electrons_eV": 4.06, "least_unscreened_plasma_energy_over_polarisations_eV": 3.91, "polarisation_of_plasmon_and_onset": "none, as they are those of the mean ε", "lowest_plasmon_eV": 16.68, "interband_onset_eV": null, "reflectance_percent": {"450 nm": 59, "550 nm": 61, "633 nm": 58, "650 nm": 57}, "permittivity_at_633_nm": {"ε1": 1.5, "ε2": 29}, "dip_in_reflectance": {"wavelength_nm": 690, "reflectance_percent": 57}, "interband_ε2": {"0.5 eV": 22, "0.75 eV": 44, "1 eV": 44, "1.25 eV": 33, "1.5 eV": 33, "2 eV": 29, "3 eV": 18, "5 eV": 6.9}, "colour_CIELAB": {"L*": 82, "a*": -3, "b*": 1, "C*": 3}, "sunlight_absorbed_by_an_opaque_piece_percent": 40, "daylight_through_a_10_nm_film_percent": 16, "width_of_hyperbolic_range_eV": 0.0, "absorption_of_a_small_sphere_in_water_um2_per_um3": {"400 to 700 nm": 11, "700 to 1350 nm": 4.0}, "mean_interband_ε2_from_800_to_2500_nm": 37}, "ground_state": {"method": "r²SCAN", "program": "dft", "energy_above_hull_meV_per_atom": 32, "magnetic_order": "none"}, "notes_on_the_results": {"notes": ["The free electrons' plasma energy is 4.06 eV (4.3 along a, 3.9 along b and 4.0 along c). The mean ε₁ first rises through zero at 0.55 eV, but with an ε₂ of 35 that is too damped to count as a plasmon. The lowest zero that is sharp, or has little loss, is the plasmon at 16.68 eV. By axis, the lowest plasmons are: none under 8 eV (a zero at 0.44 eV is too damped) along a, 7.82 eV (a zero at 0.61 eV is too damped) along b and none under 8 eV (a zero at 0.62 eV is too damped) along c.", "Up to 8 eV, the mean ε₂ of the transitions between bands has a local peak of 53 at 0.9 eV. It is already over 1 at 0.3 eV, the lowest energy that is looked at, so no onset is given. A clear window, in which it stays under 1 just above the plasmon, is looked for only where the plasmon lies under 5 eV.", "At 633 nm, by axis, ε is −10 + 41i along a, 6.5 + 23i along b and 8.0 + 24i along c. Depending on the polarisation, it reflects 69% along a, 52% along b and 53% along c, a contrast of 16 points by the unrounded values.", "The absorption of a small sphere of it in water has no strong, clear peak between 0.5 and 5 eV, but rises to 74 μm² per μm³ by 5 eV. The sphere's plasmon needs ε₁ near −3.5 and a small ε₂.", "From 1.77 eV to 2.41 eV, ε₁ is negative for one polarisation and positive for another, and that is the widest of several such stretches. But to count as hyperbolic it has to be larger in size than ε₂ in both, and no such range is 0.05 eV wide. Within that stretch it comes nearest at 2.12 eV, where ε is −18 + 32i along a, 8.1 + 24i along b and 7.5 + 26i along c."]}, "run_times": {"this_property": ["r²SCAN single point with independent-particle optics (4 atoms, 648 k-points, 324-point k-mesh for the optics, 87 bands, k·p interpolation between the k-points): 67 s on 4 vCPUs (AMD EPYC)."]}}